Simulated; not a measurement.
{"material": "amorphous Ga₀.₉La₀.₁O₁.₅ on GaN", "family": "amorphous insulators on GaN and silicon carbide", "design": {"channel": "GaN", "host": "Ga", "guest": "La", "share": 0.1, "nitrogen": 0}, "what": "one periodic stack of amorphous Ga₀.₉La₀.₁O₁.₅ and GaN(0001), with two interfaces", "formula": "Ga165La5H18N120O84", "method": "Quenched from the melt with the learned potential PET-MAD, and partly relaxed in r²SCAN with the channel's inner planes held. The barriers use this stack's line-up, HSE06 edges for the channel, and dielectric-dependent PBE0 edges for the vibrating glass. The channel is two mirrored halves, whose backs are capped with hydrogen and face each other across a gap.", "check_against_measurements": {"summary": "Barriers for holes were compared with 18 photoemission values from three groups, mostly of simple oxides on GaN. A change of insulator within one group's values was 0.63 eV off, against 1.03 eV for predicting no change, but among the metal oxides alone it was hardly better than predicting no change. Barriers for electrons failed the same check (1.6 eV off, no better than no change), and oxynitrides, the interface's own dipole and the other properties are unchecked.", "properties": {"barrier for holes": {"bar": "missed, with an error in a change of 0.63 eV, where 0.5 was allowed and predicting no change gives 1.03", "least_change_taken_as_resolved": "0.65 eV"}}, "failed": {"barrier for electrons": "an error in a change of 1.63 eV, against a bar of 0.50 and 1.60 for predicting no change"}}, "known_limit": "Against 12 measured cases on GaN and SiC, ten of this method's conduction edges were within about 0.8 eV, as often high as low. MgO's was about 3 eV too low, and that of an oxide of Al and Ti 1.5 eV too high. So a change in the barrier for electrons between insulators was no better than predicting none.", "caveats": ["By our own rule, a cell is partly crystallised if its cations' strongest Bragg peak is over half a perfect crystal's. Glassy ones have 0.15 to 0.4 of it, and some lie between.", "The hybrid's gaps of these glasses can miss those of real films by about 2 eV either way. Silica's is 9.9 eV against a measured 8.9 (Afanas'ev and Stesmans, 2000), and MgO's barriers on GaN are 2.3 eV for holes and 0.1 for electrons, against a measured 1.2 and 2.8 (Supardan and colleagues, 2019)."], "against_photoemission": "This very pair wasn't compared. In the check's Ga₂O₃ on GaN, the insulator's conduction edge over the channel's valence edge is 0.38 eV below one group's measured value, and the barrier for holes is within 0.1 eV of one group's measured value. This design may miss by another amount.", "quench_ps": 13.8, "partly_crystallised": false, "strongest_bragg_peak_of_the_cations": 0.229, "barriers_ev": {"electrons": 0.154, "holes": 1.614}, "r2scan_gap_at_one_k_point_ev": 2.219, "largest_force_left_ev_angstrom": 0.13, "structure_from_learned_potential": {"lattice_angstrom": [[9.567, 5.524, 0.0], [-9.567, 5.524, 0.0], [0.0, 0.0, 46.379]], "sites_fractional": [["Ga", 0.0013, 0.4962, 0.6046], ["Ga", 0.168, 0.8309, 0.6069], ["Ga", 0.9947, 0.9912, 0.606], ["Ga", 0.1696, 0.3336, 0.6054], ["Ga", 0.3376, 0.6706, 0.6059], ["Ga", 0.3334, 0.1675, 0.6041], ["Ga", 0.5056, 0.5032, 0.6042], ["Ga", 0.6687, 0.836, 0.6026], ["Ga", 0.5016, 0.0016, 0.6025], ["Ga", 0.6697, 0.3328, 0.6024], ["Ga", 0.8396, 0.6659, 0.6055], ["Ga", 0.8408, 0.1653, 0.6044], ["N", 0.1681, 0.6646, 0.592], ["N", 0.3321, 0.0001, 0.5913], ["N", 0.1641, 0.1632, 0.5924], ["N", 0.337, 0.5022, 0.592], ["N", 0.5001, 0.8342, 0.5899], ["N", 0.5012, 0.334, 0.5905], ["N", 0.6722, 0.6681, 0.5915], ["N", 0.8359, 0.9994, 0.5896], ["N", 0.673, 0.1662, 0.5906], ["N", 0.8368, 0.499, 0.5905], ["N", 0.004, 0.8301, 0.5911], ["N", 0.0055, 0.3334, 0.5906], ["Ga", 0.167, 0.6668, 0.5496], ["Ga", 0.3321, 0.9994, 0.549], ["Ga", 0.1654, 0.1658, 0.5496], ["Ga", 0.3335, 0.5006, 0.5494], ["Ga", 0.4996, 0.8329, 0.5484], ["Ga", 0.4999, 0.3334, 0.5486], ["Ga", 0.668, 0.6668, 0.5491], ["Ga", 0.8342, 0.0003, 0.5484], ["Ga", 0.6681, 0.1664, 0.5486], ["Ga", 0.8344, 0.5006, 0.5487], ["Ga", 0.0007, 0.8329, 0.5494], ["Ga", 0.0008, 0.3335, 0.5489], ["N", 0.0, 0.5, 0.5352], ["N", 0.1667, 0.8333, 0.5352], ["N", 0.0, 0.0, 0.5352], ["N", 0.1667, 0.3333, 0.5352], ["N", 0.3333, 0.6667, 0.5352], ["N", 0.3333, 0.1667, 0.5352], ["N", 0.5, 0.5, 0.5352], ["N", 0.6667, 0.8333, 0.5352], ["N", 0.5, 0.0, 0.5352], ["N", 0.6667, 0.3333, 0.5352], ["N", 0.8333, 0.6667, 0.5352], ["N", 0.8333, 0.1667, 0.5352], ["Ga", 0.0, 0.5, 0.493], ["Ga", 0.1667, 0.8333, 0.493], ["Ga", 0.0, 0.0, 0.493], ["Ga", 0.1667, 0.3333, 0.493], ["Ga", 0.3333, 0.6667, 0.493], ["Ga", 0.3333, 0.1667, 0.493], ["Ga", 0.5, 0.5, 0.493], ["Ga", 0.6667, 0.8333, 0.493], ["Ga", 0.5, 0.0, 0.493], ["Ga", 0.6667, 0.3333, 0.493], ["Ga", 0.8333, 0.6667, 0.493], ["Ga", 0.8333, 0.1667, 0.493], ["N", 0.1667, 0.6667, 0.4792], ["N", 0.3333, 1.0, 0.4792], ["N", 0.1667, 0.1667, 0.4792], ["N", 0.3333, 0.5, 0.4792], ["N", 0.5, 0.8333, 0.4792], ["N", 0.5, 0.3333, 0.4792], ["N", 0.6667, 0.6667, 0.4792], ["N", 0.8333, 1.0, 0.4792], ["N", 0.6667, 0.1667, 0.4792], ["N", 0.8333, 0.5, 0.4792], ["N", 0.0, 0.8333, 0.4792], ["N", 1.0, 0.3333, 0.4792], ["Ga", 0.1667, 0.6667, 0.437], ["Ga", 0.3333, 1.0, 0.437], ["Ga", 0.1667, 0.1667, 0.437], ["Ga", 0.3333, 0.5, 0.437], ["Ga", 0.5, 0.8333, 0.437], ["Ga", 0.5, 0.3333, 0.437], ["Ga", 0.6667, 0.6667, 0.437], ["Ga", 0.8333, 1.0, 0.437], ["Ga", 0.6667, 0.1667, 0.437], ["Ga", 0.8333, 0.5, 0.437], ["Ga", 0.0, 0.8333, 0.437], ["Ga", 1.0, 0.3333, 0.437], ["N", 0.0, 0.5, 0.4232], ["N", 0.1667, 0.8333, 0.4232], ["N", 0.0, 0.0, 0.4232], ["N", 0.1667, 0.3333, 0.4232], ["N", 0.3333, 0.6667, 0.4232], ["N", 0.3333, 0.1667, 0.4232], ["N", 0.5, 0.5, 0.4232], ["N", 0.6667, 0.8333, 0.4232], ["N", 0.5, 0.0, 0.4232], ["N", 0.6667, 0.3333, 0.4232], ["N", 0.8333, 0.6667, 0.4232], ["N", 0.8333, 0.1667, 0.4232], ["Ga", 0.0, 0.5, 0.381], ["Ga", 0.1667, 0.8333, 0.381], ["Ga", 0.0, 0.0, 0.381], ["Ga", 0.1667, 0.3333, 0.381], ["Ga", 0.3333, 0.6667, 0.381], ["Ga", 0.3333, 0.1667, 0.381], ["Ga", 0.5, 0.5, 0.381], ["Ga", 0.6667, 0.8333, 0.381], ["Ga", 0.5, 0.0, 0.381], ["Ga", 0.6667, 0.3333, 0.381], ["Ga", 0.8333, 0.6667, 0.381], ["Ga", 0.8333, 0.1667, 0.381], ["N", 0.1667, 0.6667, 0.3672], ["N", 0.3333, 1.0, 0.3672], ["N", 0.1667, 0.1667, 0.3672], ["N", 0.3333, 0.5, 0.3672], ["N", 0.5, 0.8333, 0.3672], ["N", 0.5, 0.3333, 0.3672], ["N", 0.6667, 0.6667, 0.3672], ["N", 0.8333, 1.0, 0.3672], ["N", 0.6667, 0.1667, 0.3672], ["N", 0.8333, 0.5, 0.3672], ["N", 0.0, 0.8333, 0.3672], ["N", 1.0, 0.3333, 0.3672], ["H", 0.3333, 1.0, 0.3452], ["H", 0.1667, 0.1667, 0.3452], ["H", 0.3333, 0.5, 0.3452], ["H", 0.5, 0.8333, 0.3452], ["H", 0.6667, 0.6667, 0.3452], ["H", 0.6667, 0.1667, 0.3452], ["H", 0.8333, 0.5, 0.3452], ["H", 0.0, 0.8333, 0.3452], ["H", 1.0, 0.3333, 0.3452], ["Ga", 0.0008, 0.5057, 0.9977], ["Ga", 0.1723, 0.8367, 0.999], ["Ga", 0.0036, 0.999, 0.9975], ["Ga", 0.1665, 0.3315, 0.0009], ["Ga", 0.3369, 0.6676, 0.0037], ["Ga", 0.3364, 0.1674, 0.0021], ["Ga", 0.503, 0.499, 0.0015], ["Ga", 0.6682, 0.8316, 0.9999], ["Ga", 0.5048, 0.0003, 0.0014], ["Ga", 0.6721, 0.3361, 0.9976], ["Ga", 0.8322, 0.6677, 0.998], ["Ga", 0.8361, 0.1674, 0.0006], ["N", 0.1678, 0.6683, 0.0137], ["N", 0.3366, 0.0005, 0.0145], ["N", 0.1663, 0.1641, 0.0141], ["N", 0.3348, 0.4982, 0.0148], ["N", 0.5049, 0.8345, 0.0152], ["N", 0.5047, 0.3331, 0.0141], ["N", 0.6687, 0.667, 0.0142], ["N", 0.8371, 0.9986, 0.013], ["N", 0.6696, 0.1701, 0.0137], ["N", 0.8353, 0.503, 0.0128], ["N", 0.0021, 0.8324, 0.0121], ["N", 0.0032, 0.34, 0.0132], ["Ga", 0.1656, 0.6665, 0.0558], ["Ga", 0.3335, 0.9995, 0.0562], ["Ga", 0.1659, 0.1657, 0.0559], ["Ga", 0.3336, 0.4992, 0.0565], ["Ga", 0.5015, 0.834, 0.0566], ["Ga", 0.5015, 0.3334, 0.0559], ["Ga", 0.6676, 0.667, 0.0559], ["Ga", 0.8343, 0.9997, 0.0553], ["Ga", 0.6672, 0.1681, 0.0556], ["Ga", 0.8336, 0.5004, 0.055], ["Ga", 0.0001, 0.8332, 0.0548], ["Ga", 0.0006, 0.3352, 0.0554], ["N", 0.0, 0.5, 0.0698], ["N", 0.1667, 0.8333, 0.0698], ["N", 0.0, 0.0, 0.0698], ["N", 0.1667, 0.3333, 0.0698], ["N", 0.3333, 0.6667, 0.0698], ["N", 0.3333, 0.1667, 0.0698], ["N", 0.5, 0.5, 0.0698], ["N", 0.6667, 0.8333, 0.0698], ["N", 0.5, 0.0, 0.0698], ["N", 0.6667, 0.3333, 0.0698], ["N", 0.8333, 0.6667, 0.0698], ["N", 0.8333, 0.1667, 0.0698], ["Ga", 0.0, 0.5, 0.112], ["Ga", 0.1667, 0.8333, 0.112], ["Ga", 0.0, 0.0, 0.112], ["Ga", 0.1667, 0.3333, 0.112], ["Ga", 0.3333, 0.6667, 0.112], ["Ga", 0.3333, 0.1667, 0.112], ["Ga", 0.5, 0.5, 0.112], ["Ga", 0.6667, 0.8333, 0.112], ["Ga", 0.5, 0.0, 0.112], ["Ga", 0.6667, 0.3333, 0.112], ["Ga", 0.8333, 0.6667, 0.112], ["Ga", 0.8333, 0.1667, 0.112], ["N", 0.1667, 0.6667, 0.1258], ["N", 0.3333, 1.0, 0.1258], ["N", 0.1667, 0.1667, 0.1258], ["N", 0.3333, 0.5, 0.1258], ["N", 0.5, 0.8333, 0.1258], ["N", 0.5, 0.3333, 0.1258], ["N", 0.6667, 0.6667, 0.1258], ["N", 0.8333, 1.0, 0.1258], ["N", 0.6667, 0.1667, 0.1258], ["N", 0.8333, 0.5, 0.1258], ["N", 0.0, 0.8333, 0.1258], ["N", 1.0, 0.3333, 0.1258], ["Ga", 0.1667, 0.6667, 0.168], ["Ga", 0.3333, 1.0, 0.168], ["Ga", 0.1667, 0.1667, 0.168], ["Ga", 0.3333, 0.5, 0.168], ["Ga", 0.5, 0.8333, 0.168], ["Ga", 0.5, 0.3333, 0.168], ["Ga", 0.6667, 0.6667, 0.168], ["Ga", 0.8333, 1.0, 0.168], ["Ga", 0.6667, 0.1667, 0.168], ["Ga", 0.8333, 0.5, 0.168], ["Ga", 0.0, 0.8333, 0.168], ["Ga", 1.0, 0.3333, 0.168], ["N", 0.0, 0.5, 0.1818], ["N", 0.1667, 0.8333, 0.1818], ["N", 0.0, 0.0, 0.1818], ["N", 0.1667, 0.3333, 0.1818], ["N", 0.3333, 0.6667, 0.1818], ["N", 0.3333, 0.1667, 0.1818], ["N", 0.5, 0.5, 0.1818], ["N", 0.6667, 0.8333, 0.1818], ["N", 0.5, 0.0, 0.1818], ["N", 0.6667, 0.3333, 0.1818], ["N", 0.8333, 0.6667, 0.1818], ["N", 0.8333, 0.1667, 0.1818], ["Ga", 0.0, 0.5, 0.224], ["Ga", 0.1667, 0.8333, 0.224], ["Ga", 0.0, 0.0, 0.224], ["Ga", 0.1667, 0.3333, 0.224], ["Ga", 0.3333, 0.6667, 0.224], ["Ga", 0.3333, 0.1667, 0.224], ["Ga", 0.5, 0.5, 0.224], ["Ga", 0.6667, 0.8333, 0.224], ["Ga", 0.5, 0.0, 0.224], ["Ga", 0.6667, 0.3333, 0.224], ["Ga", 0.8333, 0.6667, 0.224], ["Ga", 0.8333, 0.1667, 0.224], ["N", 0.1667, 0.6667, 0.2378], ["N", 0.3333, 1.0, 0.2378], ["N", 0.1667, 0.1667, 0.2378], ["N", 0.3333, 0.5, 0.2378], ["N", 0.5, 0.8333, 0.2378], ["N", 0.5, 0.3333, 0.2378], ["N", 0.6667, 0.6667, 0.2378], ["N", 0.8333, 1.0, 0.2378], ["N", 0.6667, 0.1667, 0.2378], ["N", 0.8333, 0.5, 0.2378], ["N", 0.0, 0.8333, 0.2378], ["N", 1.0, 0.3333, 0.2378], ["H", 0.3333, 1.0, 0.2598], ["H", 0.1667, 0.1667, 0.2598], ["H", 0.3333, 0.5, 0.2598], ["H", 0.5, 0.8333, 0.2598], ["H", 0.6667, 0.6667, 0.2598], ["H", 0.6667, 0.1667, 0.2598], ["H", 0.8333, 0.5, 0.2598], ["H", 0.0, 0.8333, 0.2598], ["H", 1.0, 0.3333, 0.2598], ["Ga", 0.2178, 0.0997, 0.8731], ["O", 0.707, 0.752, 0.6891], ["O", 0.8509, 0.1898, 0.9626], ["O", 0.7703, 0.8036, 0.905], ["Ga", 0.6942, 0.7387, 0.7292], ["Ga", 0.6821, 0.8802, 0.8834], ["Ga", 0.0326, 0.6801, 0.8821], ["O", 0.7166, 0.4938, 0.6898], ["O", 0.3389, 0.6635, 0.9636], ["Ga", 0.8306, 0.9846, 0.6638], ["O", 0.319, 0.6437, 0.782], ["O", 0.731, 0.2283, 0.7831], ["O", 0.8726, 0.7735, 0.7361], ["O", 0.5334, 0.1925, 0.6972], ["O", 0.5028, 0.3732, 0.7892], ["La", 0.3524, 0.4807, 0.8781], ["O", 0.2345, 0.9714, 0.7032], ["Ga", 0.3732, 0.9978, 0.8327], ["Ga", 0.5011, 0.1704, 0.6585], ["Ga", 0.656, 0.6637, 0.9344], ["O", 0.4665, 0.1614, 0.8141], ["O", 0.8266, 0.6237, 0.6448], ["O", 0.779, 0.0438, 0.8581], ["O", 0.0608, 0.0951, 0.8567], ["O", 0.4809, 0.6466, 0.9197], ["O", 0.5084, 0.7584, 0.8649], ["O", 0.9531, 0.1805, 0.8078], ["O", 0.2107, 0.8494, 0.9593], ["O", 0.8914, 0.1599, 0.6426], ["Ga", 0.9728, 0.9102, 0.9206], ["O", 0.4682, 0.9888, 0.8639], ["O", 0.1991, 0.9581, 0.8483], ["O", 0.3724, 0.2649, 0.8611], ["O", 0.0015, 0.466, 0.806], ["Ga", 0.0835, 0.8123, 0.8208], ["O", 0.3551, 0.1953, 0.6448], ["O", 0.4049, 0.3616, 0.6986], ["O", 0.8666, 0.2408, 0.9034], ["O", 0.9162, 0.501, 0.8994], ["O", 0.9531, 0.0711, 0.9108], ["Ga", 0.1111, 0.4966, 0.7165], ["O", 0.7753, 0.2969, 0.842], ["O", 0.8462, 0.3197, 0.689], ["O", 0.9936, 0.7572, 0.9124], ["O", 0.601, 0.8306, 0.7436], ["Ga", 0.6737, 0.6063, 0.6661], ["O", 0.0288, 0.4593, 0.7513], ["O", 0.5032, 0.9836, 0.9619], ["O", 0.3403, 0.3431, 0.919], ["O", 0.6569, 0.9794, 0.7997], ["Ga", 0.2508, 0.1788, 0.7636], ["O", 0.3444, 0.1629, 0.9618], ["O", 0.6709, 0.3806, 0.7485], ["O", 0.9662, 0.0347, 0.6933], ["Ga", 0.369, 0.0124, 0.942], ["O", 0.3609, 0.7129, 0.645], ["O", 0.8415, 0.1348, 0.7377], ["O", 0.3559, 0.8315, 0.9189], ["O", 0.566, 0.5444, 0.7365], ["O", 0.4982, 0.4937, 0.9616], ["Ga", 0.0048, 0.1477, 0.724], ["O", 0.4071, 0.8468, 0.6924], ["La", 0.5304, 0.7297, 0.8083], ["Ga", 0.982, 0.8631, 0.7664], ["O", 0.0698, 0.0543, 0.7511], ["Ga", 0.8362, 0.5408, 0.9359], ["Ga", 0.2402, 0.7396, 0.6692], ["Ga", 0.517, 0.3448, 0.9369], ["O", 0.683, 0.3686, 0.9582], ["Ga", 0.5337, 0.8846, 0.662], ["O", 0.178, 0.0472, 0.9107], ["O", 0.6627, 0.8563, 0.6416], ["O", 0.6627, 0.3175, 0.6421], ["Ga", 0.5572, 0.2355, 0.7781], ["Ga", 0.3741, 0.8094, 0.8794], ["O", 0.683, 0.6932, 0.7858], ["Ga", 0.0346, 0.078, 0.8178], ["Ga", 0.6604, 0.5272, 0.7745], ["O", 0.3772, 0.4762, 0.8269], ["O", 0.0988, 0.6227, 0.6932], ["O", 0.8125, 0.6756, 0.958], ["La", 0.0229, 0.8528, 0.686], ["O", 0.1938, 0.6808, 0.8718], ["O", 0.6921, 0.0093, 0.6843], ["O", 0.9803, 0.9015, 0.8057], ["Ga", 0.4261, 0.7757, 0.7277], ["Ga", 0.7218, 0.1556, 0.7077], ["O", 0.3358, 0.8531, 0.7467], ["O", 0.0953, 0.3535, 0.8719], ["Ga", 0.8212, 0.0944, 0.9311], ["Ga", 0.0271, 0.4187, 0.9018], ["Ga", 0.2372, 0.7533, 0.7781], ["O", 0.6582, 0.5023, 0.9155], ["O", 0.1603, 0.8187, 0.6465], ["Ga", 0.3904, 0.0233, 0.7241], ["O", 0.6447, 0.9752, 0.9132], ["Ga", 0.9576, 0.1626, 0.8759], ["Ga", 0.0021, 0.3166, 0.6649], ["O", 0.4788, 0.1684, 0.9179], ["O", 0.035, 0.0109, 0.9577], ["Ga", 0.3754, 0.4614, 0.7277], ["O", 0.316, 0.5851, 0.7194], ["O", 0.4957, 0.0147, 0.6425], ["O", 0.9787, 0.4578, 0.6442], ["O", 0.1915, 0.5252, 0.9211], ["Ga", 0.7782, 0.1503, 0.8196], ["O", 0.9465, 0.9313, 0.643], ["O", 0.5064, 0.5039, 0.6451], ["O", 0.2185, 0.1934, 0.8028], ["Ga", 0.5082, 0.8308, 0.9412], ["Ga", 0.3947, 0.306, 0.8222], ["Ga", 0.875, 0.4808, 0.8285], ["O", 0.8002, 0.5078, 0.794], ["Ga", 0.1937, 0.6801, 0.943], ["Ga", 0.1984, 0.1777, 0.9412], ["O", 0.1862, 0.346, 0.6462], ["Ga", 0.3432, 0.3474, 0.661], ["O", 0.581, 0.073, 0.7362], ["O", 0.6528, 0.8167, 0.96], ["La", 0.1662, 0.4108, 0.7963], ["Ga", 0.8731, 0.4135, 0.7724], ["Ga", 0.5795, 0.3705, 0.7141], ["O", 0.075, 0.7681, 0.7794], ["La", 0.6472, 0.1975, 0.8861], ["Ga", 0.8199, 0.4442, 0.6644], ["O", 0.0862, 0.3252, 0.7016], ["O", 0.006, 0.5594, 0.9581], ["O", 0.273, 0.8283, 0.8148], ["O", 0.1905, 0.3271, 0.9616], ["O", 0.2431, 0.3344, 0.7516], ["O", 0.3924, 0.1474, 0.7534], ["Ga", 0.3359, 0.4953, 0.944], ["O", 0.9584, 0.6606, 0.8444], ["Ga", 0.686, 0.031, 0.7615]]}, "structure_after_r2scan": {"lattice_angstrom": [[9.567, 5.524, 0.0], [-9.567, 5.524, 0.0], [0.0, 0.0, 46.379]], "sites_fractional": [["Ga", 0.998, 0.4952, 0.6047], ["Ga", 0.1654, 0.83, 0.607], ["Ga", 0.992, 0.9902, 0.6063], ["Ga", 0.1666, 0.333, 0.6054], ["Ga", 0.3348, 0.6693, 0.6059], ["Ga", 0.3308, 0.1665, 0.6039], ["Ga", 0.5028, 0.5019, 0.6042], ["Ga", 0.666, 0.8356, 0.6027], ["Ga", 0.4994, 0.0007, 0.6029], ["Ga", 0.667, 0.3318, 0.6028], ["Ga", 0.8367, 0.6653, 0.6059], ["Ga", 0.838, 0.1642, 0.6045], ["N", 0.1653, 0.6636, 0.5921], ["N", 0.33, 0.9993, 0.5914], ["N", 0.1615, 0.1625, 0.5924], ["N", 0.3346, 0.5013, 0.5919], ["N", 0.4975, 0.8334, 0.5899], ["N", 0.4992, 0.3332, 0.5904], ["N", 0.6699, 0.6676, 0.5917], ["N", 0.8339, 0.9987, 0.5897], ["N", 0.6705, 0.1655, 0.5908], ["N", 0.834, 0.4985, 0.5907], ["N", 0.0013, 0.8294, 0.5914], ["N", 0.0026, 0.3325, 0.5907], ["Ga", 0.1666, 0.6666, 0.5497], ["Ga", 0.3319, 0.9993, 0.5491], ["Ga", 0.1651, 0.1657, 0.5496], ["Ga", 0.3333, 0.5005, 0.5494], ["Ga", 0.4993, 0.833, 0.5485], ["Ga", 0.4998, 0.3335, 0.5486], ["Ga", 0.6678, 0.6668, 0.5492], ["Ga", 0.834, 0.0002, 0.5485], ["Ga", 0.6678, 0.1663, 0.5487], ["Ga", 0.8341, 0.5006, 0.5489], ["Ga", 0.0004, 0.8328, 0.5495], ["Ga", 0.0005, 0.3334, 0.5489], ["N", 0.0, 0.5, 0.5352], ["N", 0.1667, 0.8333, 0.5352], ["N", 0.0, 0.0, 0.5352], ["N", 0.1667, 0.3333, 0.5352], ["N", 0.3333, 0.6667, 0.5352], ["N", 0.3333, 0.1667, 0.5352], ["N", 0.5, 0.5, 0.5352], ["N", 0.6667, 0.8333, 0.5352], ["N", 0.5, 0.0, 0.5352], ["N", 0.6667, 0.3333, 0.5352], ["N", 0.8333, 0.6667, 0.5352], ["N", 0.8333, 0.1667, 0.5352], ["Ga", 0.0, 0.5, 0.493], ["Ga", 0.1667, 0.8333, 0.493], ["Ga", 0.0, 0.0, 0.493], ["Ga", 0.1667, 0.3333, 0.493], ["Ga", 0.3333, 0.6667, 0.493], ["Ga", 0.3333, 0.1667, 0.493], ["Ga", 0.5, 0.5, 0.493], ["Ga", 0.6667, 0.8333, 0.493], ["Ga", 0.5, 0.0, 0.493], ["Ga", 0.6667, 0.3333, 0.493], ["Ga", 0.8333, 0.6667, 0.493], ["Ga", 0.8333, 0.1667, 0.493], ["N", 0.1667, 0.6667, 0.4792], ["N", 0.3333, 1.0, 0.4792], ["N", 0.1667, 0.1667, 0.4792], ["N", 0.3333, 0.5, 0.4792], ["N", 0.5, 0.8333, 0.4792], ["N", 0.5, 0.3333, 0.4792], ["N", 0.6667, 0.6667, 0.4792], ["N", 0.8333, 1.0, 0.4792], ["N", 0.6667, 0.1667, 0.4792], ["N", 0.8333, 0.5, 0.4792], ["N", 0.0, 0.8333, 0.4792], ["N", 1.0, 0.3333, 0.4792], ["Ga", 0.1667, 0.6667, 0.437], ["Ga", 0.3333, 1.0, 0.437], ["Ga", 0.1667, 0.1667, 0.437], ["Ga", 0.3333, 0.5, 0.437], ["Ga", 0.5, 0.8333, 0.437], ["Ga", 0.5, 0.3333, 0.437], ["Ga", 0.6667, 0.6667, 0.437], ["Ga", 0.8333, 1.0, 0.437], ["Ga", 0.6667, 0.1667, 0.437], ["Ga", 0.8333, 0.5, 0.437], ["Ga", 0.0, 0.8333, 0.437], ["Ga", 1.0, 0.3333, 0.437], ["N", 0.0, 0.5, 0.4232], ["N", 0.1667, 0.8333, 0.4232], ["N", 0.0, 0.0, 0.4232], ["N", 0.1667, 0.3333, 0.4232], ["N", 0.3333, 0.6667, 0.4232], ["N", 0.3333, 0.1667, 0.4232], ["N", 0.5, 0.5, 0.4232], ["N", 0.6667, 0.8333, 0.4232], ["N", 0.5, 0.0, 0.4232], ["N", 0.6667, 0.3333, 0.4232], ["N", 0.8333, 0.6667, 0.4232], ["N", 0.8333, 0.1667, 0.4232], ["Ga", 0.0, 0.5, 0.381], ["Ga", 0.1667, 0.8333, 0.381], ["Ga", 0.0, 0.0, 0.381], ["Ga", 0.1667, 0.3333, 0.381], ["Ga", 0.3333, 0.6667, 0.381], ["Ga", 0.3333, 0.1667, 0.381], ["Ga", 0.5, 0.5, 0.381], ["Ga", 0.6667, 0.8333, 0.381], ["Ga", 0.5, 0.0, 0.381], ["Ga", 0.6667, 0.3333, 0.381], ["Ga", 0.8333, 0.6667, 0.381], ["Ga", 0.8333, 0.1667, 0.381], ["N", 0.1667, 0.6667, 0.3672], ["N", 0.3333, 1.0, 0.3672], ["N", 0.1667, 0.1667, 0.3672], ["N", 0.3333, 0.5, 0.3672], ["N", 0.5, 0.8333, 0.3672], ["N", 0.5, 0.3333, 0.3672], ["N", 0.6667, 0.6667, 0.3672], ["N", 0.8333, 1.0, 0.3672], ["N", 0.6667, 0.1667, 0.3672], ["N", 0.8333, 0.5, 0.3672], ["N", 0.0, 0.8333, 0.3672], ["N", 1.0, 0.3333, 0.3672], ["H", 0.3333, 1.0, 0.3452], ["H", 0.1667, 0.1667, 0.3452], ["H", 0.3333, 0.5, 0.3452], ["H", 0.5, 0.8333, 0.3452], ["H", 0.6667, 0.6667, 0.3452], ["H", 0.6667, 0.1667, 0.3452], ["H", 0.8333, 0.5, 0.3452], ["H", 0.0, 0.8333, 0.3452], ["H", 1.0, 0.3333, 0.3452], ["Ga", 0.9978, 0.5061, 0.9981], ["Ga", 0.1695, 0.8374, 0.9994], ["Ga", 0.0011, 0.9998, 0.9979], ["Ga", 0.1641, 0.3323, 0.0015], ["Ga", 0.3341, 0.6683, 0.004], ["Ga", 0.334, 0.1683, 0.0023], ["Ga", 0.5008, 0.5002, 0.0016], ["Ga", 0.6656, 0.8322, 0.9998], ["Ga", 0.5023, 0.0009, 0.0014], ["Ga", 0.669, 0.3366, 0.9981], ["Ga", 0.8299, 0.6687, 0.9981], ["Ga", 0.8334, 0.1679, 0.001], ["N", 0.1653, 0.669, 0.0139], ["N", 0.3346, 0.0015, 0.0145], ["N", 0.1644, 0.1649, 0.0142], ["N", 0.333, 0.4994, 0.0149], ["N", 0.5026, 0.8351, 0.0151], ["N", 0.5023, 0.3342, 0.0141], ["N", 0.6667, 0.6679, 0.0142], ["N", 0.8347, 0.9989, 0.013], ["N", 0.6667, 0.1704, 0.0138], ["N", 0.8326, 0.5037, 0.0129], ["N", 0.9997, 0.8331, 0.0123], ["N", 0.0007, 0.3404, 0.0134], ["Ga", 0.1652, 0.6666, 0.0559], ["Ga", 0.3333, 0.9997, 0.0562], ["Ga", 0.1656, 0.1657, 0.0561], ["Ga", 0.3334, 0.4994, 0.0566], ["Ga", 0.5013, 0.8342, 0.0566], ["Ga", 0.5012, 0.3335, 0.056], ["Ga", 0.6674, 0.6672, 0.0559], ["Ga", 0.8339, 0.9996, 0.0554], ["Ga", 0.6667, 0.168, 0.0557], ["Ga", 0.8332, 0.5006, 0.0551], ["Ga", 0.9996, 0.8332, 0.0549], ["Ga", 0.0002, 0.3353, 0.0556], ["N", 0.0, 0.5, 0.0698], ["N", 0.1667, 0.8333, 0.0698], ["N", 0.0, 0.0, 0.0698], ["N", 0.1667, 0.3333, 0.0698], ["N", 0.3333, 0.6667, 0.0698], ["N", 0.3333, 0.1667, 0.0698], ["N", 0.5, 0.5, 0.0698], ["N", 0.6667, 0.8333, 0.0698], ["N", 0.5, 0.0, 0.0698], ["N", 0.6667, 0.3333, 0.0698], ["N", 0.8333, 0.6667, 0.0698], ["N", 0.8333, 0.1667, 0.0698], ["Ga", 0.0, 0.5, 0.112], ["Ga", 0.1667, 0.8333, 0.112], ["Ga", 0.0, 0.0, 0.112], ["Ga", 0.1667, 0.3333, 0.112], ["Ga", 0.3333, 0.6667, 0.112], ["Ga", 0.3333, 0.1667, 0.112], ["Ga", 0.5, 0.5, 0.112], ["Ga", 0.6667, 0.8333, 0.112], ["Ga", 0.5, 0.0, 0.112], ["Ga", 0.6667, 0.3333, 0.112], ["Ga", 0.8333, 0.6667, 0.112], ["Ga", 0.8333, 0.1667, 0.112], ["N", 0.1667, 0.6667, 0.1258], ["N", 0.3333, 1.0, 0.1258], ["N", 0.1667, 0.1667, 0.1258], ["N", 0.3333, 0.5, 0.1258], ["N", 0.5, 0.8333, 0.1258], ["N", 0.5, 0.3333, 0.1258], ["N", 0.6667, 0.6667, 0.1258], ["N", 0.8333, 1.0, 0.1258], ["N", 0.6667, 0.1667, 0.1258], ["N", 0.8333, 0.5, 0.1258], ["N", 0.0, 0.8333, 0.1258], ["N", 1.0, 0.3333, 0.1258], ["Ga", 0.1667, 0.6667, 0.168], ["Ga", 0.3333, 1.0, 0.168], ["Ga", 0.1667, 0.1667, 0.168], ["Ga", 0.3333, 0.5, 0.168], ["Ga", 0.5, 0.8333, 0.168], ["Ga", 0.5, 0.3333, 0.168], ["Ga", 0.6667, 0.6667, 0.168], ["Ga", 0.8333, 1.0, 0.168], ["Ga", 0.6667, 0.1667, 0.168], ["Ga", 0.8333, 0.5, 0.168], ["Ga", 0.0, 0.8333, 0.168], ["Ga", 1.0, 0.3333, 0.168], ["N", 0.0, 0.5, 0.1818], ["N", 0.1667, 0.8333, 0.1818], ["N", 0.0, 0.0, 0.1818], ["N", 0.1667, 0.3333, 0.1818], ["N", 0.3333, 0.6667, 0.1818], ["N", 0.3333, 0.1667, 0.1818], ["N", 0.5, 0.5, 0.1818], ["N", 0.6667, 0.8333, 0.1818], ["N", 0.5, 0.0, 0.1818], ["N", 0.6667, 0.3333, 0.1818], ["N", 0.8333, 0.6667, 0.1818], ["N", 0.8333, 0.1667, 0.1818], ["Ga", 0.0, 0.5, 0.224], ["Ga", 0.1667, 0.8333, 0.224], ["Ga", 0.0, 0.0, 0.224], ["Ga", 0.1667, 0.3333, 0.224], ["Ga", 0.3333, 0.6667, 0.224], ["Ga", 0.3333, 0.1667, 0.224], ["Ga", 0.5, 0.5, 0.224], ["Ga", 0.6667, 0.8333, 0.224], ["Ga", 0.5, 0.0, 0.224], ["Ga", 0.6667, 0.3333, 0.224], ["Ga", 0.8333, 0.6667, 0.224], ["Ga", 0.8333, 0.1667, 0.224], ["N", 0.1667, 0.6667, 0.2378], ["N", 0.3333, 1.0, 0.2378], ["N", 0.1667, 0.1667, 0.2378], ["N", 0.3333, 0.5, 0.2378], ["N", 0.5, 0.8333, 0.2378], ["N", 0.5, 0.3333, 0.2378], ["N", 0.6667, 0.6667, 0.2378], ["N", 0.8333, 1.0, 0.2378], ["N", 0.6667, 0.1667, 0.2378], ["N", 0.8333, 0.5, 0.2378], ["N", 0.0, 0.8333, 0.2378], ["N", 1.0, 0.3333, 0.2378], ["H", 0.3333, 1.0, 0.2598], ["H", 0.1667, 0.1667, 0.2598], ["H", 0.3333, 0.5, 0.2598], ["H", 0.5, 0.8333, 0.2598], ["H", 0.6667, 0.6667, 0.2598], ["H", 0.6667, 0.1667, 0.2598], ["H", 0.8333, 0.5, 0.2598], ["H", 0.0, 0.8333, 0.2598], ["H", 1.0, 0.3333, 0.2598], ["Ga", 0.1992, 0.0989, 0.8728], ["O", 0.6919, 0.7485, 0.6888], ["O", 0.8408, 0.1863, 0.963], ["O", 0.7597, 0.8, 0.9046], ["Ga", 0.6769, 0.7353, 0.7286], ["Ga", 0.6692, 0.8754, 0.8836], ["Ga", 0.0217, 0.6776, 0.8822], ["O", 0.7065, 0.4921, 0.6901], ["O", 0.3313, 0.663, 0.9638], ["Ga", 0.8219, 0.9835, 0.6641], ["O", 0.2989, 0.6415, 0.7823], ["O", 0.7129, 0.2251, 0.7834], ["O", 0.8515, 0.7653, 0.7367], ["O", 0.5221, 0.1924, 0.6975], ["O", 0.4805, 0.3708, 0.7888], ["La", 0.3315, 0.4783, 0.8782], ["O", 0.2255, 0.9725, 0.7033], ["Ga", 0.3561, 0.9979, 0.833], ["Ga", 0.4948, 0.1686, 0.6588], ["Ga", 0.6481, 0.6623, 0.9342], ["O", 0.452, 0.1646, 0.8155], ["O", 0.8204, 0.623, 0.6453], ["O", 0.7617, 0.0429, 0.8587], ["O", 0.0388, 0.0883, 0.8568], ["O", 0.4721, 0.647, 0.9199], ["O", 0.4953, 0.7559, 0.8649], ["O", 0.9362, 0.1782, 0.8078], ["O", 0.204, 0.8495, 0.9598], ["O", 0.8836, 0.1581, 0.643], ["Ga", 0.9659, 0.9122, 0.9206], ["O", 0.4518, 0.9849, 0.8636], ["O", 0.1825, 0.9564, 0.8487], ["O", 0.3487, 0.267, 0.861], ["O", 0.9835, 0.4635, 0.8057], ["Ga", 0.0668, 0.8098, 0.821], ["O", 0.3499, 0.1942, 0.6446], ["O", 0.3929, 0.3591, 0.6984], ["O", 0.8513, 0.2378, 0.9046], ["O", 0.907, 0.5015, 0.9005], ["O", 0.9367, 0.0665, 0.9112], ["Ga", 0.0926, 0.4917, 0.7164], ["O", 0.7614, 0.295, 0.8425], ["O", 0.8358, 0.3183, 0.6894], ["O", 0.9919, 0.7642, 0.9118], ["O", 0.5855, 0.8271, 0.7435], ["Ga", 0.666, 0.6046, 0.6663], ["O", 0.0078, 0.4568, 0.7509], ["O", 0.4951, 0.981, 0.9619], ["O", 0.3327, 0.3454, 0.9192], ["O", 0.6409, 0.9763, 0.7997], ["Ga", 0.2322, 0.1704, 0.7638], ["O", 0.3389, 0.1646, 0.9619], ["O", 0.6533, 0.3788, 0.749], ["O", 0.9534, 0.0302, 0.6941], ["Ga", 0.3616, 0.0112, 0.9422], ["O", 0.3536, 0.7096, 0.645], ["O", 0.8291, 0.1311, 0.7381], ["O", 0.3446, 0.829, 0.9189], ["O", 0.5475, 0.5417, 0.7368], ["O", 0.4923, 0.4948, 0.9617], ["Ga", 0.994, 0.1452, 0.7247], ["O", 0.3955, 0.8402, 0.6924], ["La", 0.5085, 0.726, 0.8094], ["Ga", 0.9602, 0.855, 0.7669], ["O", 0.0512, 0.0448, 0.7516], ["Ga", 0.8241, 0.5345, 0.9367], ["Ga", 0.2309, 0.7344, 0.6691], ["Ga", 0.5083, 0.344, 0.937], ["O", 0.6748, 0.3672, 0.9585], ["Ga", 0.5253, 0.8815, 0.6625], ["O", 0.1672, 0.0519, 0.9106], ["O", 0.657, 0.8594, 0.6414], ["O", 0.656, 0.3166, 0.6425], ["Ga", 0.5404, 0.2353, 0.7793], ["Ga", 0.3612, 0.8075, 0.8794], ["O", 0.6629, 0.6887, 0.7877], ["Ga", 0.0171, 0.0753, 0.8179], ["Ga", 0.6404, 0.525, 0.7749], ["O", 0.3544, 0.4746, 0.8267], ["O", 0.0865, 0.6205, 0.693], ["O", 0.8057, 0.6733, 0.9581], ["La", 0.0157, 0.853, 0.6859], ["O", 0.1825, 0.6782, 0.8712], ["O", 0.6827, 0.0081, 0.6845], ["O", 0.9648, 0.8986, 0.8061], ["Ga", 0.4093, 0.7701, 0.7282], ["Ga", 0.7119, 0.1533, 0.708], ["O", 0.3202, 0.8504, 0.7466], ["O", 0.0792, 0.3485, 0.8735], ["Ga", 0.8055, 0.0885, 0.9318], ["Ga", 0.0127, 0.4144, 0.9037], ["Ga", 0.2183, 0.7519, 0.7778], ["O", 0.6502, 0.5009, 0.9159], ["O", 0.1533, 0.8158, 0.6466], ["Ga", 0.3795, 0.023, 0.7247], ["O", 0.6313, 0.9695, 0.9133], ["Ga", 0.9401, 0.1589, 0.8766], ["Ga", 0.9927, 0.315, 0.665], ["O", 0.4704, 0.1675, 0.918], ["O", 0.029, 0.0124, 0.9579], ["Ga", 0.3569, 0.4546, 0.7274], ["O", 0.2974, 0.5794, 0.7203], ["O", 0.4892, 0.0129, 0.6429], ["O", 0.9703, 0.4548, 0.6443], ["O", 0.1809, 0.5229, 0.9216], ["Ga", 0.7616, 0.1473, 0.8198], ["O", 0.9403, 0.9316, 0.6433], ["O", 0.5001, 0.501, 0.645], ["O", 0.2002, 0.1908, 0.8028], ["Ga", 0.4977, 0.8261, 0.9412], ["Ga", 0.3756, 0.3067, 0.8221], ["Ga", 0.8586, 0.4784, 0.8287], ["O", 0.777, 0.5013, 0.795], ["Ga", 0.185, 0.6797, 0.9432], ["Ga", 0.1922, 0.1798, 0.9416], ["O", 0.1799, 0.3446, 0.6461], ["Ga", 0.3364, 0.3452, 0.6607], ["O", 0.5683, 0.0687, 0.7359], ["O", 0.6459, 0.8159, 0.9599], ["La", 0.1467, 0.4072, 0.795], ["Ga", 0.8534, 0.4114, 0.7726], ["Ga", 0.5674, 0.37, 0.7141], ["O", 0.0531, 0.7596, 0.7794], ["La", 0.6336, 0.1898, 0.8858], ["Ga", 0.8124, 0.4436, 0.6649], ["O", 0.0727, 0.3223, 0.7015], ["O", 0.9989, 0.5581, 0.9586], ["O", 0.2567, 0.8318, 0.8139], ["O", 0.1845, 0.3283, 0.9621], ["O", 0.2197, 0.321, 0.7498], ["O", 0.3758, 0.1399, 0.7548], ["Ga", 0.3291, 0.4958, 0.9442], ["O", 0.9443, 0.6576, 0.8448], ["Ga", 0.6717, 0.0279, 0.7617]]}, "definitions": "The barrier for holes is the channel's valence edge less the insulator's, and that for electrons is the insulator's conduction edge less the channel's. By our own rule, the glass's valence edge passes over one filled level for every 20 anions, which in oxides usually puts it 0.2 to 0.7 eV under the highest, and with nitrogen can put it further. Its conduction edge passes over up to as many empty levels that are spread over fewer than ten atoms.", "run_times": ["r²SCAN and HSE06 on the channel's crystal (4 atoms): 11 s on 16 vCPUs (Intel Xeon).", "melt, quench and vibrations of the glass with PET-MAD, 6 runs (120 atoms): 1,755 to 3,401 s each on 4 vCPUs (AMD EPYC, Intel Xeon).", "r²SCAN relaxation of the glass in the DFT code, 6 runs (120 atoms): 153 to 1,069 s each on 16 vCPUs (AMD EPYC, Intel Xeon).", "levels of the glass in the DFT code, once with HSE06 and twice with dielectric-dependent PBE0, 6 runs (120 atoms): 466 to 1,657 s each on 16 vCPUs (AMD EPYC, Intel Xeon).", "melt and quench of the insulator on the channel with PET-MAD, 10 runs (302 atoms): 784 to 2,167 s each on 16 vCPUs (AMD EPYC, Intel Xeon).", "r²SCAN relaxation of the stack in the DFT code, 10 runs (392 atoms): 313 to 996 s each on 16 vCPUs (AMD EPYC, Intel Xeon)."]}